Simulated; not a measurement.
{"material": "CuAu(101) on In₂O₃(0001) (corundum structure)", "family": "metal films on oxides and halides", "design": {"metal": "CuAu(101)", "substrate": "rh-In2O3(0001)"}, "interface": "CuAu(101) on In₂O₃(0001) (corundum structure)", "metal_structure": "L1₀", "model": "A clean film on a clean face, at 0 K. It is strained to a common cell with at least six of its atoms to a layer, and never to a smaller one or a multiple of that, even where the two lattices match, so it usually meets the face at many different sites. The work of adhesion is the work to part them, or twice the metal's surface energy if that is less. The contact angle follows from it by the Young–Dupré equation.", "method": "r²SCAN+rVV10 with PAW at 450 eV, in the DFT code. The learned potential PET-MAD searched for the face's reconstruction and the film's placing, and DFT relaxed the lowest that it found, with the ceramic's lower half held and the film's outer layers rigid. There is no dipole correction. Each material's crystal and surface energy, and an insulator's band edges, were calculated once beforehand, and aren't among this design's timed runs.", "check_against_measurements": {"summary": "The work of adhesion was compared with published wetting, mostly read at second hand (Harding 1970, Ogino 1973, Li 1992, Gladkikh 2015, and others). Nearly all is of liquid drops, whose works were divided by 0.78, the median ratio of the liquids' measured tensions to the calculated surface energies. On 46 pairs, changes were 0.73 J/m² off, against 0.84 for predicting none, but changes of substrate alone were no better than predicting none, and Fe, Co and Ni on silica came out about 1 J/m² too low. So the least change is supported only for a change of metal. A single contact angle, fitted to all pairs, does better, at 0.60. Pairs that reacted in the laboratory were left out, though some are allowed here, such as Ti on MgO. The angle was not scored, and the height and the barrier are unchecked. Three pairs that were found later, on Y₂O₃ and BaTiO₃, were missed by 0.4 to 0.6 J/m², and leave those figures nearly as they are. Only 16 of the listed crystals were compared, so the rest are unchecked, as are films of Sb, Bi and compounds.", "properties": {"work of adhesion": {"bar": "missed, with an error in a change of 0.73 J/m² where at most 0.45 was allowed, and 73% of signs right where 80% were needed", "least_change_taken_as_resolved": "0.8 J/m²"}}, "failed": {"a work of adhesion's change between two substrates": "an error in a change of 0.68 J/m², against a bar of 0.45 and 0.60 for predicting no change"}}, "warnings": ["A barrier below about 1 eV may be no barrier at all, since r²SCAN's Fermi level stops near its own conduction edge, which lies up to 0.8 eV below HSE06's.", "The film is perfectly ordered, and none of its elements is let gather at a face. Its contact angle is only formal."], "work_of_adhesion_J_per_m2": 1.16, "work_to_part_J_per_m2": 1.16, "work_to_part_before_sides_relax_J_per_m2": 1.7, "work_to_part_by_PET_MAD_J_per_m2": 0.78, "given_back_as_sides_relax_J_per_m2": {"film": 0.24, "ceramic": 0.29}, "contact_angle_degrees": 100, "metal_surface_energy_J_per_m2": 1.41, "ceramic_surface_energy_mean_of_both_faces_J_per_m2": 1.58, "first_layer_above_highest_ceramic_atom_angstrom": 2.06, "first_layer_to_nearest_ceramic_atom": {"Au–In": {"least_angstrom": 2.7, "mean_angstrom": 3.08, "film_atoms": 10, "film_atoms_near_the_least": 5, "near_means_within_angstrom": 0.35}, "Au–O": {"least_angstrom": 2.9, "mean_angstrom": 3.02, "film_atoms": 10, "film_atoms_near_the_least": 10, "near_means_within_angstrom": 0.35}, "Cu–In": {"least_angstrom": 2.49, "mean_angstrom": 2.89, "film_atoms": 10, "film_atoms_near_the_least": 4, "near_means_within_angstrom": 0.35}, "Cu–O": {"least_angstrom": 2.04, "mean_angstrom": 2.58, "film_atoms": 10, "film_atoms_near_the_least": 6, "near_means_within_angstrom": 0.35}}, "in_the_top_angstrom_of_a_cell_of_the_bare_face": "1 In and 3 O", "area_angstrom2": 130.9, "film_principal_strains": [0.0262, -0.0121], "angle_as_laid_between_film_shortest_in_plane_bond_and_face_shortest_repeat_degrees": 15.3, "k_mesh": [3, 2, 1], "electron_barrier_with_HSE06_edges_eV": 0.08, "ceramic_HSE06_gap_on_its_mesh_eV": 2.8, "barrier_range_over_the_middle_atoms_eV": 0.76, "barrier_definition": "The bulk's HSE06 conduction edge, lined up on the electrostatic potential at the slab's middle atoms, less the slab's r²SCAN+rVV10 Fermi level. The range is the span of those atoms' line-ups. That span is between single sites of a thin, relaxed slab, and isn't the mean's error. In 173 test designs the innermost atoms alone moved the mean by at most about 0.25 eV.", "bulk_HSE06_and_r2SCAN_edges_seconds_on_16_CPUs": 55, "crystals": ["CuAu is indexed in P4/mmm, with a = 2.845 Å, c = 3.533 Å, as DFT relaxed it. It started from the Crystallography Open Database's entry 9004223, which PET-MAD relaxed first."], "structure_relaxed_by_PET_MAD": {"cell_angstrom": [[8.246, 4.761, 0.0], [-2.749, 14.282, 0.0], [0.0, 0.0, 27.758]], "elements": ["In", "In", "In", "In", "In", "O", "O", "O", "O", "O", "O", "O", "O", "O", "O", "O", "O", "O", "O", "O", "In", "In", "In", "In", "In", "In", "In", "In", "In", "In", "O", "O", "O", "O", "O", "O", "O", "O", "O", "O", "O", "O", "O", "O", "O", "In", "In", "In", "In", "In", "In", "In", "In", "In", "In", "O", "O", "O", "O", "O", "O", "O", "O", "O", "O", "O", "O", "O", "O", "O", "In", "In", "In", "In", "In", "In", "In", "In", "In", "In", "O", "O", "O", "O", "O", "O", "O", "O", "O", "O", "O", "O", "O", "O", "O", "In", "In", "In", "In", "In", "Cu", "Cu", "Cu", "Cu", "Cu", "Cu", "Cu", "Cu", "Cu", "Cu", "Au", "Au", "Au", "Au", "Au", "Au", "Au", "Au", "Au", "Au", "Cu", "Cu", "Cu", "Cu", "Cu", "Cu", "Cu", "Cu", "Cu", "Cu", "Au", "Au", "Au", "Au", "Au", "Au", "Au", "Au", "Au", "Au", "Cu", "Cu", "Cu", "Cu", "Cu", "Cu", "Cu", "Cu", "Cu", "Cu", "Au", "Au", "Au", "Au", "Au", "Au", "Au", "Au", "Au", "Au", "Cu", "Cu", "Cu", "Cu", "Cu", "Cu", "Cu", "Cu", "Cu", "Cu", "Au", "Au", "Au", "Au", "Au", "Au", "Au", "Au", "Au", "Au"], "positions_angstrom": [[2.747, 11.11, 5.5], [5.496, 15.871, 5.5], [2.747, 1.589, 5.5], [5.496, 6.35, 5.5], [-0.002, 6.35, 5.5], [6.266, 11.215, 5.641], [0.769, 11.215, 5.641], [3.518, 15.975, 5.641], [0.769, 1.693, 5.641], [3.518, 6.454, 5.641], [6.395, 14.105, 5.643], [0.897, 14.105, 5.643], [6.395, 4.583, 5.643], [0.897, 4.583, 5.643], [3.646, 9.344, 5.643], [3.828, 12.77, 5.644], [-1.669, 12.77, 5.644], [3.828, 3.248, 5.644], [6.577, 8.009, 5.644], [1.08, 8.009, 5.644], [-0.0, 9.523, 6.588], [2.748, 14.283, 6.588], [8.245, 4.762, 6.588], [2.748, 4.762, 6.588], [5.497, 9.523, 6.588], [5.497, 12.696, 7.047], [-0.0, 12.696, 7.047], [5.497, 3.174, 7.047], [-0.0, 3.174, 7.047], [2.749, 7.935, 7.047], [4.664, 10.962, 8.082], [-0.834, 10.962, 8.082], [1.915, 15.723, 8.082], [7.412, 6.201, 8.082], [1.915, 6.201, 8.082], [1.918, 12.838, 8.079], [4.667, 17.598, 8.079], [1.918, 3.316, 8.079], [4.667, 8.077, 8.079], [-0.83, 8.077, 8.079], [4.413, 14.285, 8.082], [-1.084, 14.285, 8.082], [4.413, 4.764, 8.082], [7.161, 9.524, 8.082], [1.664, 9.524, 8.082], [2.749, 11.108, 8.978], [5.497, 15.869, 8.978], [2.749, 1.587, 8.978], [5.497, 6.348, 8.978], [-0.0, 6.348, 8.978], [0.015, 9.514, 9.633], [2.74, 14.28, 9.627], [-0.011, 0.007, 9.625], [2.711, 4.754, 9.582], [5.472, 9.549, 9.634], [3.569, 9.61, 10.587], [6.351, 14.47, 10.549], [0.804, 14.487, 10.552], [6.255, 4.929, 10.517], [0.833, 4.903, 10.57], [3.582, 12.533, 10.495], [-1.892, 12.605, 10.597], [3.533, 3.108, 10.637], [6.207, 7.746, 10.523], [0.855, 7.762, 10.565], [1.07, 11.124, 10.541], [3.849, 15.873, 10.507], [1.087, 1.607, 10.558], [3.55, 6.099, 11.068], [6.568, 11.148, 10.483], [5.47, 12.72, 11.522], [0.019, 12.742, 11.566], [2.761, 17.428, 11.521], [-0.035, 3.184, 11.503], [2.689, 7.972, 11.701], [2.729, 11.137, 12.008], [5.54, 15.875, 12.02], [-0.034, 15.906, 12.068], [5.534, 6.357, 12.075], [-0.084, 6.362, 12.005], [4.738, 14.199, 12.947], [-0.744, 14.286, 13.203], [4.88, 4.643, 13.187], [-0.904, 4.627, 12.809], [1.936, 9.455, 12.99], [4.571, 11.319, 12.953], [-0.886, 11.401, 13.127], [1.84, 16.083, 12.953], [7.424, 6.52, 12.881], [1.596, 6.508, 13.302], [-1.122, 7.91, 12.923], [1.679, 12.702, 12.893], [4.404, 17.369, 12.897], [1.67, 3.209, 13.094], [4.422, 7.76, 13.21], [-0.048, 9.538, 13.493], [2.775, 14.332, 13.451], [-2.789, 14.247, 13.399], [2.842, 4.902, 12.916], [5.439, 9.564, 13.488], [5.531, 4.304, 15.114], [1.289, 3.165, 15.117], [4.987, 7.208, 15.376], [0.786, 6.249, 15.264], [4.465, 10.014, 15.821], [0.077, 8.912, 15.908], [3.984, 12.686, 15.623], [-0.6, 11.877, 15.217], [3.434, 15.597, 15.74], [-0.878, 14.655, 15.333], [7.48, 6.172, 15.695], [3.141, 5.176, 15.753], [7.102, 8.989, 15.668], [2.58, 8.134, 15.652], [6.479, 11.788, 15.571], [1.904, 10.895, 15.662], [5.852, 14.623, 15.614], [1.495, 13.678, 15.765], [5.203, 17.549, 15.749], [3.771, 2.321, 15.636], [7.821, 4.738, 17.9], [3.388, 3.714, 17.881], [7.255, 7.557, 17.892], [2.836, 6.616, 17.861], [6.639, 10.395, 17.826], [2.24, 9.44, 17.856], [6.152, 13.227, 17.81], [1.715, 12.266, 17.901], [5.542, 16.082, 17.845], [1.188, 15.205, 17.873], [5.31, 5.645, 17.67], [0.913, 4.644, 17.643], [4.741, 8.438, 17.841], [0.345, 7.412, 17.873], [4.159, 11.362, 17.917], [-0.26, 10.466, 17.866], [3.636, 14.178, 17.879], [-0.743, 13.264, 17.666], [3.095, 17.144, 17.794], [1.472, 1.841, 17.605], [5.236, 4.145, 20.042], [0.838, 3.193, 20.042], [4.686, 7.002, 20.042], [0.288, 6.049, 20.042], [4.136, 9.858, 20.042], [-0.262, 8.906, 20.042], [3.586, 12.714, 20.042], [-0.811, 11.762, 20.042], [3.037, 15.571, 20.042], [-1.361, 14.619, 20.042], [7.16, 6.049, 20.042], [2.762, 5.097, 20.042], [6.61, 8.906, 20.042], [2.212, 7.954, 20.042], [6.06, 11.762, 20.042], [1.662, 10.81, 20.042], [5.51, 14.619, 20.042], [1.113, 13.667, 20.042], [4.961, 17.475, 20.042], [3.312, 2.241, 20.042], [6.966, 4.52, 22.258], [2.568, 3.568, 22.258], [6.416, 7.376, 22.258], [2.018, 6.424, 22.258], [5.866, 10.233, 22.258], [1.469, 9.28, 22.258], [5.317, 13.089, 22.258], [0.919, 12.137, 22.258], [4.767, 15.946, 22.258], [0.369, 14.993, 22.258], [4.492, 5.472, 22.258], [0.094, 4.52, 22.258], [3.942, 8.328, 22.258], [-0.456, 7.376, 22.258], [3.393, 11.185, 22.258], [-1.005, 10.233, 22.258], [2.843, 14.041, 22.258], [-1.555, 13.089, 22.258], [2.293, 16.898, 22.258], [0.644, 1.663, 22.258]]}, "structure_relaxed_by_DFT": {"cell_angstrom": [[8.246, 4.761, 0.0], [-2.749, 14.282, 0.0], [0.0, 0.0, 27.758]], "elements": ["In", "In", "In", "In", "In", "O", "O", "O", "O", "O", "O", "O", "O", "O", "O", "O", "O", "O", "O", "O", "In", "In", "In", "In", "In", "In", "In", "In", "In", "In", "O", "O", "O", "O", "O", "O", "O", "O", "O", "O", "O", "O", "O", "O", "O", "In", "In", "In", "In", "In", "In", "In", "In", "In", "In", "O", "O", "O", "O", "O", "O", "O", "O", "O", "O", "O", "O", "O", "O", "O", "In", "In", "In", "In", "In", "In", "In", "In", "In", "In", "O", "O", "O", "O", "O", "O", "O", "O", "O", "O", "O", "O", "O", "O", "O", "In", "In", "In", "In", "In", "Cu", "Cu", "Cu", "Cu", "Cu", "Cu", "Cu", "Cu", "Cu", "Cu", "Au", "Au", "Au", "Au", "Au", "Au", "Au", "Au", "Au", "Au", "Cu", "Cu", "Cu", "Cu", "Cu", "Cu", "Cu", "Cu", "Cu", "Cu", "Au", "Au", "Au", "Au", "Au", "Au", "Au", "Au", "Au", "Au", "Cu", "Cu", "Cu", "Cu", "Cu", "Cu", "Cu", "Cu", "Cu", "Cu", "Au", "Au", "Au", "Au", "Au", "Au", "Au", "Au", "Au", "Au", "Cu", "Cu", "Cu", "Cu", "Cu", "Cu", "Cu", "Cu", "Cu", "Cu", "Au", "Au", "Au", "Au", "Au", "Au", "Au", "Au", "Au", "Au"], "positions_angstrom": [[2.747, 11.11, 5.5], [5.496, 15.871, 5.5], [2.747, 1.589, 5.5], [5.496, 6.35, 5.5], [-0.002, 6.35, 5.5], [6.266, 11.215, 5.641], [0.769, 11.215, 5.641], [3.518, 15.975, 5.641], [0.769, 1.693, 5.641], [3.518, 6.454, 5.641], [6.395, 14.105, 5.643], [0.897, 14.105, 5.643], [6.395, 4.583, 5.643], [0.897, 4.583, 5.643], [3.646, 9.344, 5.643], [3.828, 12.77, 5.644], [-1.669, 12.77, 5.644], [3.828, 3.248, 5.644], [6.577, 8.009, 5.644], [1.08, 8.009, 5.644], [-0.0, 9.523, 6.588], [2.748, 14.283, 6.588], [8.245, 4.762, 6.588], [2.748, 4.762, 6.588], [5.497, 9.523, 6.588], [5.497, 12.696, 7.047], [-0.0, 12.696, 7.047], [5.497, 3.174, 7.047], [-0.0, 3.174, 7.047], [2.749, 7.935, 7.047], [4.664, 10.962, 8.082], [-0.834, 10.962, 8.082], [1.915, 15.723, 8.082], [7.412, 6.201, 8.082], [1.915, 6.201, 8.082], [1.918, 12.838, 8.079], [4.667, 17.598, 8.079], [1.918, 3.316, 8.079], [4.667, 8.077, 8.079], [-0.83, 8.077, 8.079], [4.413, 14.285, 8.082], [-1.084, 14.285, 8.082], [4.413, 4.764, 8.082], [7.161, 9.524, 8.082], [1.664, 9.524, 8.082], [2.749, 11.108, 8.978], [5.497, 15.869, 8.978], [2.749, 1.587, 8.978], [5.497, 6.348, 8.978], [0.0, 6.348, 8.978], [0.016, 9.512, 9.645], [2.737, 14.277, 9.643], [-0.014, 0.005, 9.64], [2.713, 4.751, 9.594], [5.471, 9.549, 9.647], [3.559, 9.602, 10.556], [6.347, 14.467, 10.529], [0.794, 14.482, 10.525], [6.25, 4.924, 10.49], [0.824, 4.904, 10.54], [3.59, 12.525, 10.465], [-1.889, 12.59, 10.56], [3.543, 3.081, 10.589], [6.214, 7.745, 10.499], [0.862, 7.756, 10.537], [1.068, 11.128, 10.513], [3.848, 15.873, 10.482], [1.09, 1.609, 10.533], [3.559, 6.099, 11.044], [6.566, 11.159, 10.455], [5.464, 12.721, 11.521], [0.011, 12.746, 11.554], [2.757, 17.426, 11.507], [-0.023, 3.185, 11.496], [2.69, 7.965, 11.696], [2.726, 11.135, 11.995], [5.541, 15.871, 12.015], [-0.034, 15.905, 12.058], [5.536, 6.36, 12.056], [-0.092, 6.368, 11.987], [4.71, 14.199, 12.904], [-0.767, 14.282, 13.166], [4.894, 4.643, 13.154], [-0.912, 4.63, 12.758], [1.925, 9.457, 12.946], [4.581, 11.293, 12.902], [-0.875, 11.404, 13.09], [1.842, 16.081, 12.919], [7.433, 6.507, 12.829], [1.586, 6.524, 13.27], [-1.114, 7.927, 12.884], [1.693, 12.73, 12.814], [4.409, 17.38, 12.841], [1.675, 3.22, 13.056], [4.422, 7.766, 13.171], [-0.042, 9.541, 13.502], [2.764, 14.336, 13.483], [-2.813, 14.246, 13.439], [2.852, 4.922, 12.965], [5.453, 9.559, 13.5], [5.562, 4.325, 15.056], [1.295, 3.171, 15.082], [5.012, 7.199, 15.347], [0.803, 6.253, 15.214], [4.481, 10.019, 15.812], [0.106, 8.92, 15.911], [3.997, 12.7, 15.604], [-0.552, 11.902, 15.16], [3.462, 15.624, 15.73], [-0.847, 14.655, 15.291], [7.509, 6.181, 15.712], [3.163, 5.172, 15.766], [7.096, 8.995, 15.681], [2.606, 8.109, 15.687], [6.503, 11.796, 15.617], [1.931, 10.895, 15.664], [5.887, 14.65, 15.635], [1.522, 13.699, 15.797], [5.244, 17.563, 15.779], [3.782, 2.34, 15.65], [7.886, 4.759, 17.918], [3.444, 3.725, 17.901], [7.314, 7.565, 17.904], [2.893, 6.605, 17.892], [6.692, 10.385, 17.859], [2.292, 9.452, 17.861], [6.212, 13.244, 17.834], [1.764, 12.274, 17.913], [5.588, 16.095, 17.864], [1.253, 15.235, 17.888], [5.361, 5.652, 17.645], [0.955, 4.647, 17.603], [4.781, 8.437, 17.821], [0.389, 7.401, 17.851], [4.204, 11.376, 17.896], [-0.218, 10.48, 17.862], [3.682, 14.185, 17.864], [-0.69, 13.281, 17.645], [3.148, 17.163, 17.779], [1.527, 1.852, 17.576], [5.202, 4.137, 20.021], [0.804, 3.185, 20.021], [4.652, 6.993, 20.021], [0.255, 6.041, 20.021], [4.103, 9.85, 20.021], [-0.295, 8.898, 20.021], [3.553, 12.706, 20.021], [-0.845, 11.754, 20.021], [3.003, 15.563, 20.021], [-1.394, 14.61, 20.021], [7.126, 6.041, 20.021], [2.728, 5.089, 20.021], [6.576, 8.898, 20.021], [2.179, 7.945, 20.021], [6.027, 11.754, 20.021], [1.629, 10.802, 20.021], [5.477, 14.61, 20.021], [1.079, 13.658, 20.021], [4.927, 17.467, 20.021], [3.278, 2.232, 20.021], [6.932, 4.511, 22.237], [2.535, 3.559, 22.237], [6.383, 7.368, 22.237], [1.985, 6.416, 22.237], [5.833, 10.224, 22.237], [1.435, 9.272, 22.237], [5.283, 13.081, 22.237], [0.885, 12.129, 22.237], [4.734, 15.937, 22.237], [0.336, 14.985, 22.237], [4.459, 5.464, 22.237], [0.061, 4.511, 22.237], [3.909, 8.32, 22.237], [-0.489, 7.368, 22.237], [3.359, 11.176, 22.237], [-1.039, 10.224, 22.237], [2.81, 14.033, 22.237], [-1.588, 13.081, 22.237], [2.26, 16.889, 22.237], [0.611, 1.655, 22.237]]}, "notes_on_the_results": {"warnings": ["The ceramic's top, from which the height is taken, is at its highest In, and 0.43 Å above the bare face's. Of the atoms in its outer 1 Å, 4 of 5 In have risen by 0.37 to 0.44 Å, 6 of 15 O have risen by 0.10 to 0.31 Å and 4 of 15 O have sunk by 0.12 to 0.19 Å. The rest have kept their heights within 0.1 Å."]}, "run_times": ["search of a film's placings with PET-MAD (180 atoms): 291 s on 16 vCPUs (AMD EPYC).", "r²SCAN+rVV10 relaxation of a slab, 5 runs (80 to 180 atoms): 77 to 1,028 s each on 16 vCPUs (AMD EPYC, Intel Xeon).", "r²SCAN+rVV10 levels of a slab (180 atoms): 182 s on 16 vCPUs (AMD EPYC)."]}